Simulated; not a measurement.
{"formula": "Y4PdZn3", "space_group": "P4/mmm", "property": "orbital make-up of the electronic states", "method": {"name": "r²SCAN, with Löwdin's projections of the states", "program": "our DFT code", "known_error": "In our tests on 61 crystals, our DFT code and VASP agreed within 0.05 eV on a centre and 1 point on a share nine times in ten, but another choice of orbitals often changes a share by 10 to 60% of itself, and typically moves a centre by 0.1 eV, or by 0.3 for an early metal's d and 0.7 for a metal's p."}, "notes": ["Our DFT code projects the states on free atoms' orbitals, made orthogonal by Löwdin's method, and our own script averages over energy, so counts and shares are approximate.", "A shell's centre is the mean energy of the middle 80% of its filled states, over all its element's atoms, and its marks are the means around their 10% and 90% points. Its count includes its share of the bonds, so a formally empty shell has one too.", "In our tests against measurement (in arXiv:1505.05245 and arXiv:2007.11150), r²SCAN put the d states of Zn and Cd 1.6 to 3.2 eV too high.", "Energies are from the Fermi level, and states are counted down to −12 eV, or −17 for Y 4d and Zn 3d. A shell may have gaps between its marks, so its centre is a mean and needn't be a level. Weight in a distant band can pull a mark far out, and the centre too.", "Densities of states are of both spins, and are converged to about 5%, except beside narrow peaks and in dips. Those at the Fermi level are averaged over about 0.1 eV, so beside a steep edge they take in its tail.", "The rest of the states lies in shells that aren't named, such as most elements' outer s, or in no orbital, as between the atoms. Most metals' empty p shells aren't projected on, so their neighbours' counts and shares take in part of that weight.", "The d shell of Y is wide enough to take in part of the neighbours' states, so its weight in the filled states and at the Fermi level can be too high."], "values": {"filled_shells": {"Y 4d": {"electrons_per_atom": 2.4, "centre_eV": -1.86, "lower_mark_eV": -4.5, "upper_mark_eV": -0.3}, "Pd 4d": {"electrons_per_atom": 9.3, "centre_eV": -3.35, "lower_mark_eV": -4.0, "upper_mark_eV": -2.5}, "Zn 3d": {"electrons_per_atom": 9.9, "centre_eV": -7.22, "lower_mark_eV": -7.3, "upper_mark_eV": -7.1}}, "states_at_the_fermi_level_per_eV_per_atom": 0.74, "mean_states_per_eV_per_atom_in_ranges_from_the_fermi_level": {"−1.5 to 0 eV": 0.64, "−0.3 to 0 eV": 0.66, "0 to 0.3 eV": 0.73, "0 to 1.5 eV": 0.69}, "shares_at_the_fermi_level_percent": {"Y 4d": 72, "Pd 4d": 2, "Zn 3d": 1, "the rest": 25}, "states_at_the_fermi_level_per_eV_per_atom_of_its_element": {"Y 4d": 1.06, "Pd 4d": 0.12, "Zn 3d": 0.02}}, "structure": {"cell": {"a": 3.557, "c": 14.094}, "sites": [["Y", "2g", 0, 0, 0.1209], ["Y", "2g", 0, 0, 0.374], ["Pd", "1c", 0.5, 0.5, 0], ["Zn", "1d", 0.5, 0.5, 0.5], ["Zn", "2h", 0.5, 0.5, 0.2496]], "relaxed_in": "r²SCAN", "starting_structure": "a calculated one from the Alexandria database"}, "ground_state": {"method": "r²SCAN", "program": "our DFT code", "energy_above_hull_meV_per_atom": 3, "magnetic_order": "none"}, "notes_on_the_results": {"notes": ["Within 1.5 eV of the Fermi level the density of states, per eV and atom and averaged over about 0.1 eV, is highest (1.04) at the upper end of that range. Within 1.5 eV of the Fermi level it is lowest (0.50) at +0.50 eV."]}, "run_times": {"this_property": ["Our DFT code, r²SCAN single point with density of states (8 atoms, 300 k-points, 1,620-point k-mesh for the density of states): 12 s on 16 vCPUs (AMD EPYC)."]}}